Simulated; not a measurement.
{"formula": "La2Zn3Ge6", "space_group": "Cmcm", "property": "Bader charges", "method": {"name": "r²SCAN, with Bader's analysis of the density", "program": "our DFT code", "known_error": "In our tests on over 100 crystals, our DFT code's and VASP's mean charges of an element differed by 0.01 e in the median, and by about 0.3 e at most, in perchlorates, where our DFT code's match a calculation with all the electrons."}, "notes": ["Sites are numbered by element in the order of the structure's list, and are given only where an element's atoms differ by 0.05 e or more.", "A Bader charge is not an oxidation state: in a salt it's usually smaller, and in an alloy it also counts how the atoms share the space.", "Our own script averages the atoms' charges, and gives any maximum of the density on a bond between two like atoms of a non-metal or metalloid to those atoms.", "Electrons between the atoms, as in an electride, count as an atom's unless the density has a maximum there."], "values": {"mean_charges_e": {"La": 1.48, "Zn": 0.12, "Ge": -0.55}, "charges_of_unlike_sites_e": {"Ge1": -1.04, "Ge2": -1.02, "Ge3": -0.32}, "mean_basin_volumes_Å3": {"La": 22.1, "Zn": 15.4, "Ge": 22.3}}, "structure": {"cell": {"a": 6.005, "b": 24.912, "c": 6}, "sites": [["La", "4c", 0, 0.1057, 0.25], ["La", "4c", 0, 0.3943, 0.25], ["Zn", "4c", 0, 0.6615, 0.25], ["Zn", "8e", 0.2405, 0, 0], ["Ge", "4c", 0, 0.5583, 0.25], ["Ge", "4c", 0, 0.9361, 0.25], ["Ge", "16h", 0.2126, 0.202, 0.5376]], "relaxed_in": "r²SCAN", "starting_structure": "a measured one from the Crystallography Open Database"}, "ground_state": {"method": "r²SCAN", "program": "our DFT code", "energy_above_hull_meV_per_atom": 0, "magnetic_order": "none"}, "run_times": {"this_property": ["Our DFT code, r²SCAN single point with Bader charges (22 atoms, 196 k-points): 24 s on 16 vCPUs (AMD EPYC)."]}}